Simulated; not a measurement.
{"formula": "CsRbZnSn", "space_group": "P2_1/m", "property": "refractive index and optical absorption", "method": {"name": "r²SCAN by independent particles, moved to HSE06's gap, without excitons, local fields, phonons or spin–orbit coupling", "program": "dft", "known_error": "In our tests on 54 crystals with direct gaps over 1.2 eV, it missed the refractive index measured below the gap by 3% on average, while Abbe numbers were about a quarter too high, and absorption near the edge was often only half the measured."}, "values": {"refractive_index_at_long_wavelengths": 3.02, "electronic_permittivity": 9.13, "refractive_index_at_589_nm": 3.84, "refractive_index_at_589_nm_by_polarisation": {"along b": 3.79, "at 34° from c": 3.24, "at 54° from a": 4.49}, "birefringence_at_long_wavelengths": 0.631, "birefringence_at_589_nm": 1.25, "abbe_number": null, "onset_of_direct_absorption_at_1_per_μm_eV": 0.92, "onset_above_band_gap_eV": 0.07, "onset_of_direct_absorption_at_10_per_μm_eV": 1.67, "direct_absorption_at_589_nm_per_μm": 36, "efficiency_of_an_ideal_solar_cell_0.5_μm_thick_by_direct_absorption_percent": 24.3}, "structure": {"cell": {"a": 6.786, "b": 6.809, "c": 7.674, "beta": 110.26}, "sites": [["Cs", "2e", 0.454, 0.25, 0.8332], ["Rb", "2e", 0.7987, 0.25, 0.5144], ["Zn", "2a", 0, 0, 0], ["Sn", "2e", 0.1976, 0.25, 0.2521]], "relaxed_in": "r²SCAN", "starting_structure": "a calculated one from the Open Quantum Materials Database"}, "ground_state": {"method": "r²SCAN", "program": "dft", "energy_above_hull_meV_per_atom": 0, "magnetic_order": "none"}, "notes_on_the_results": {"notes": ["Every transition is moved up by 0.19 eV, which makes the least direct gap 0.85 eV, as in HSE06. That is also its band gap.", "The transition across r²SCAN's least direct gap, at Γ, is weak: its Kane energy 2|p|²/m is 0.20 eV, as a mean over polarisations. The first transition at that point whose mean Kane energy is 1 eV or more lies 0.93 eV higher.", "Some polarisation reaches 1 per μm at 0.85 eV, and at 1.49 eV all of them do, a spread of 0.64 eV. The first polarisation lies at 35° from c and the last at 31° from a, 66° apart.", "Up to 8 eV, the mean ε₂, smoothed by 0.1 eV, has a peak of 14 at 2.7 eV.", "Light of 589 nm lies above the direct gap, so the index there is the real part of a complex one, which we haven't tested and which can change fast with the wavelength. The mean index doesn't rise from 656 nm to 486, where it is 4.00 and 3.24, so it has no Abbe number.", "Sunlight (AM1.5G) offers 52.3 mA/cm² above the band gap of 0.85 eV, of which a film 500 nm thick on a mirror, with no reflection at its front, absorbs 47.0. With only the radiative loss of a perfect absorber with that gap, a film's efficiency would be 24.3%.", "The onsets share the error of HSE06's gap. In our tests on 27 semiconductors to which it gave under 1 eV, HSE06 missed the measured gap by 0.2 eV on average.", "The remaining notes are on the crystal's structure and ground state.", "At its size, the gap in r²SCAN is typically 20 to 40% too narrow, by our tests, and can be under half the real one."]}, "run_times": {"this_property": ["HSE06 single point with band energies (8 atoms, 48 k-points, bands at 6 k-points): 14 s on 16 vCPUs (AMD EPYC).", "r²SCAN single point with independent-particle optics (8 atoms, 120 k-points, 100 bands, k·p interpolation between the k-points): 49 s on 4 vCPUs (AMD EPYC).", "r²SCAN single point with independent-particle optics (8 atoms, 120 k-points, 1 k-point for the optics, 15 empty bands): 29 s on 4 vCPUs (Intel Xeon).", "Together these used 8.9 vCPU-minutes."]}}